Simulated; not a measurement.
{"formula": "Hf4AlAs", "space_group": "I422", "property": "electron–phonon coupling and superconductivity", "method": {"name": "Harmonic phonons and their coupling to the electrons by linear response in r²SCAN, without spin–orbit coupling, and then the isotropic Eliashberg equations, with an assumed μ* of 0.13, the conventional value (arXiv:cond-mat/9604124), which we take at the phonons' root mean square energy", "program": "dft", "known_error": "In our tests on 39 superconductors it gave 0.3 to 5.5 times the measured transition temperature, and typically 1.3 times, on 20 its λ was typically 1.5 times the value inferred from experiment, and a few metals that hardly superconduct, or don't, got transitions of up to 12 K."}, "notes": ["The mesh of phonons stands for a supercell 16 Å wide. The electrons' smearing of 0.4 eV, with which the phonons were calculated, can hide a weak charge-density wave. For the sums over the Fermi surface, the phonons and their coupling were interpolated onto a much denser mesh.", "A transition temperature of zero means that none was found down to 0.1 K."], "caution": "Some of these results are doubtful; see the notes after them.", "values": {"electron_phonon_coupling_lambda": 0.23, "lambda_by_the_element_that_moves": {"Hf": 0.2, "Al": 0.01, "As": 0.02}, "three_lowest_branches_share_of_lambda_percent": 24, "most_strongly_coupled_share_of_the_zone_that_gives_half_of_lambda_percent": 17, "superconducting_temperature_K": 0.0, "superconducting_temperature_at_other_mu_star_K": {"0.10": 0, "0.16": 0}, "superconducting_temperature_anisotropic_K": 0.0, "sommerfeld_coefficient_with_phonon_enhancement_mJ_per_K2_per_mol_of_formula_units": 5.4, "states_of_both_spins_at_fermi_level_per_eV_per_atom": 0.31, "plasma_energy_eV": 2.9, "root_mean_square_fermi_speed_1e6_m_per_s": 0.44, "coupling_weighted_logarithmic_mean_phonon_energy_meV": 14, "coupling_weighted_root_mean_square_phonon_energy_meV": 16, "lambda_times_mean_square_phonon_energy_meV2": 61, "phonon_energy_below_which_half_of_lambda_lies_meV": 13, "highest_phonon_energy_meV": 44}, "structure": {"cell": {"a": 6.658, "c": 5.25}, "sites": [["Hf", "8j", 0.1537, 0.6537, 0.25], ["Al", "2a", 0, 0, 0], ["As", "2b", 0, 0, 0.5]], "relaxed_in": "r²SCAN", "starting_structure": "a calculated one, made by putting other elements into a structure from the Materials Project or the Crystallography Open Database and relaxing it with the learned potential PET-OMat"}, "ground_state": {"method": "r²SCAN", "program": "dft", "energy_above_hull_meV_per_atom": 0, "magnetic_order": "none"}, "notes_on_the_results": {"notes": ["The density of states is averaged over much less than 0.1 eV, and a mean over that range differs from it.", "With an eighth of the points on the mesh for the Fermi surface, λ comes out 2% lower. The full mesh's density of states is within 3% of the converged one. The phonons' own mesh wasn't refined. The phonons were calculated directly at none of the wavevectors that would double the primitive cell, so an instability there could be missed."]}, "run_times": {"this_property": ["r²SCAN single point, 2 runs (6 atoms): 11 s (96 k-points) and 30 s (768 k-points) on 4 vCPUs (Intel Xeon).", "r²SCAN relaxation (6 atoms, 7×7×7 k-mesh, 4 steps): 27 s on 4 vCPUs (Intel Xeon).", "r²SCAN DFPT electron–phonon coupling with its ground state, Boltzmann resistivity and Eliashberg equations (6 atoms, 6×6×6 k-mesh, 3×3×3 q-mesh, 16×16×16 fine k- and q-mesh): 12 min on 60 vCPUs (Intel Xeon).", "Together these used 12 vCPU-hours."]}}